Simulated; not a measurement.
{"step": "N2H4* → NH2NH* + H*", "covered_by": "(MeCp)*, 2 in the cell, or 1.2 a nm²", "abbreviations": {"MeCp": "methylcyclopentadienyl, C6H7"}, "face": "Ir(111)", "about": "Part of a network of reactions for the thermal atomic layer deposition of Ir on itself. The slab was cut from the crystal at rev-vdW-DF2's lattice (a = 3.859 Å), and is 11.1 Å thick, with its lowest 67% of atoms held. In rev-vdW-DF2's tests of this slab with Cl, CO and an adatom, a finer k-mesh than the energies' moved an energy of adsorption by up to 0.02 eV (1.0%), a wider cell (where the site was the same) by 0.05 eV (2.3%), and more held layers by 0.06 eV (2.9%), where the percentages are of those energies' mean size.", "method": "Plane-wave PAW DFT in our DFT code. rev-vdW-DF2 made the structures and vibrations, from starts that learned potentials proposed, and r²SCAN+rVV10, optB88-vdW and RPBE are single points on those structures. optB88-vdW is close kin to rev-vdW-DF2, so their agreement shows little. RPBE has no dispersion, so it binds large fragments too weakly, to the slab and to each other. A star marks what is adsorbed. Energies are electronic, with no zero-point energy unless they say so. PET-MAD ran with D3 dispersion. The slab is Ir150, with its lowest 100 atoms held, in a cell of 1.61 nm² by 27.5 Å, with a dipole correction. Its k-mesh is 2×2 shifted for structures and 3×3 shifted for energies, which are extrapolated from a Gaussian smearing of 0.2 eV. Each energy had a search for lower electronic states. rev-vdW-DF2's also tested for a magnet, and the other methods have spin only where it found one. In a bond or a structure the slab's atoms are marked (s) and the layer's (l), and z is from the slab's highest atom under the layer alone. Atoms count as bonded within 1.22 times the sum of their covalent radii plus 0.1 Å, and hollows of different stacking aren't told apart. Wavenumbers are with the slab held still, so by the reduced mass the stretch of a bond to one of its atoms is too low, by up to about half where that atom is much the lighter. The layer is held still too, so the stretch of a heavy atom's bond to one of its light atoms can be several times too low. The layer's copies are spectators, and whatever the equation names is added to them. Every structure has that same count, which stay whole on the slab but are arranged anew, and its energy is taken against the layer alone, as its own search arranged it, which needn't be the lowest way. What is added can squeeze the spectators into the rest of a small cell, which can cost more than on a wide face at this coverage. Only a metal atom that is added, bare or in a complex, may bond to spectators, and not if one of its ligands is their like. Any other bond to one counts as another species, and so as another step. Whether such a layer would form, or last at a process's temperature, isn't tested here. Each reactant and product is at its lowest found, in a cell of its own with the whole layer.", "the_layer_alone_in_rev-vdW-DF2": {"copies_by_their_bonds": {"C to 1 Ir (×5)": 2}}, "search": "The learned potential PET-MAD began 18 scans and 40 guesses with the bonds half made, tried tops in 64 further arrangements of the spectators, and refined the lowest. DFT tried 3 of its lowest paths, and a lower one may exist. Moves between sites, of the spectators too, are taken to be faster than the step.", "known_errors": ["Against 15 barriers of small molecules on Ru, Rh, Ir and NiAl, derived from measurements (three are those of functionals that match molecular beams, one of them RPBE), the mean absolute error was 0.41 eV (46% of the mean size) in rev-vdW-DF2, 0.50 (55%) in r²SCAN+rVV10, 0.35 (39%) in optB88-vdW and 0.16 (18%) in RPBE. On average rev-vdW-DF2 put the 7 from the gas 0.56 eV (77%) too low, the 5 splittings on the surface 0.29 eV (31%) too low and the 3 recombinations 0.28 eV (22%) too high. In rev-vdW-DF2, 29 differences between them of over 0.2 eV (0.87 on average) were 58% off, and 86% had the right sign. So rev-vdW-DF2 missed our pass mark (0.2 eV and 25%, with differences under 50% off and 85% right in sign). RPBE met it. Trends between faces are barely tested. No measured case had a halogen, a precursor or a large ligand, or was on Mo or a silicide.", "That check is of clean faces. Among spectators only two values were checked, water's binding among O on Ru and CO's barrier to burning among O on Rh (with 0.44 of a layer, against the measured 0.5), and the mean absolute error was 0.18 eV (20% of the mean size) in rev-vdW-DF2, 0.33 (37%) in r²SCAN+rVV10, 0.18 (21%) in optB88-vdW and 0.27 (30%) in RPBE. These are too few for a pass.", "A lower arrangement may exist. A fragment that is no step's reactant has seldom had such a start.", "Of 161 random states and tops on covered faces, a search twice as long from another seed found one lower by over 0.1 eV for 29 (18%), by 1.12 eV at most, and only a higher one for 25. It found one for 1 of the 2 that had none.", "In 14 random cases with no spin in the narrower cells, VASP's r²SCAN+rVV10 gave the saddles' heights over their two ends within 0.008 eV of this program's on average (1.0% of their mean size), and 0.04 eV at worst."], "outcome": "The top is a saddle that was converged on DFT's forces, with a negative curvature along its mode. DFT relaxations from its two sides gave the structures before and after it. Those could stop at 0.05 eV/Å, so either may be a shelf and no true minimum.", "top_above_the_reactants_eV": {"covered": {"rev-vdW-DF2": 0.7, "r²SCAN+rVV10": 0.71, "optB88-vdW": 0.78, "RPBE": 0.92, "range": "0.22 eV, 28% of their mean size (0.08 eV without RPBE)"}, "clean": {"rev-vdW-DF2": 0.69, "r²SCAN+rVV10": 0.74, "optB88-vdW": 0.71, "RPBE": 0.72}}, "top_above_the_free_molecule_eV": {"covered": {"rev-vdW-DF2": -0.72, "r²SCAN+rVV10": -0.93, "optB88-vdW": -0.63, "RPBE": 0.27, "range": "1.20 eV, 188% of their mean size (0.30 eV without RPBE)", "signs": "differ, but only by RPBE's"}, "clean": {"rev-vdW-DF2": -1.04, "r²SCAN+rVV10": -1.26, "optB88-vdW": -0.93, "RPBE": -0.02}}, "top_above_the_products_eV": {"covered": {"rev-vdW-DF2": 0.92, "r²SCAN+rVV10": 1.04, "optB88-vdW": 0.92, "RPBE": 0.79, "range": "0.25 eV, 27% of their mean size (0.12 eV without RPBE)"}, "clean": {"rev-vdW-DF2": 1.02, "r²SCAN+rVV10": 1.14, "optB88-vdW": 1.01, "RPBE": 0.96}}, "reaction_energy_eV": {"covered": {"rev-vdW-DF2": -0.22, "r²SCAN+rVV10": -0.33, "optB88-vdW": -0.14, "RPBE": 0.13, "range": "0.46 eV, 224% of their mean size (0.19 eV without RPBE)", "signs": "differ, but only by RPBE's"}, "clean": {"rev-vdW-DF2": -0.33, "r²SCAN+rVV10": -0.4, "optB88-vdW": -0.3, "RPBE": -0.24}}, "rise_of_the_top_from_the_clean_face_eV": {"rev-vdW-DF2": 0.31, "r²SCAN+rVV10": 0.33, "optB88-vdW": 0.31, "RPBE": 0.29, "range": "0.04 eV, 13% of their mean size (0.02 eV without RPBE)", "signs": "agree"}, "rates": {"about": "By transition-state theory, at kT/h over the highest in free energy of the top and the two sides, with no tunnelling, diffusion or count of equivalent paths. Where two fragments meet, a constant is per site, and is to be multiplied by both coverages. The adsorbate's atoms vibrate harmonically on a rigid slab, with imaginary modes and those under 50 cm⁻¹ raised to that, which understates the entropy of what is loosely bound. They leave out the layer's own vibrations and the entropy of its arrangements.", "°C": [200, 300, 400], "forward": {"rev-vdW-DF2_zero_point_change_to_the_top_eV": -0.2, "rev-vdW-DF2_prefactor_over_the_top_at_300_°C_per_s": "4.5e+11", "log10_rate_constant_per_s": {"rev-vdW-DF2": [6.3, 7.2, 7.9], "r²SCAN+rVV10": [6.2, 7.2, 7.9], "optB88-vdW": [5.4, 6.5, 7.3], "RPBE": [3.9, 5.3, 6.3], "range": [2.4, 1.9, 1.6], "range_without_RPBE": [0.9, 0.7, 0.6]}}, "backward": {"rev-vdW-DF2_zero_point_change_to_the_top_eV": -0.08, "rev-vdW-DF2_prefactor_over_the_top_at_300_°C_per_s": "1.0e+13", "log10_rate_constant_per_s": {"rev-vdW-DF2": [4.0, 5.6, 6.8], "r²SCAN+rVV10": [2.8, 4.6, 5.9], "optB88-vdW": [4.0, 5.7, 6.8], "RPBE": [5.4, 6.8, 7.7], "range": [2.6, 2.2, 1.8], "range_without_RPBE": [1.2, 1.1, 0.9]}}, "from_the_gas": {"about": "Of an ideal gas that is trapped at every collision, and then either leaves or takes this step, on 15 sites a nm². It assumes a free way to where the path begins, which may be a ready hole in the layer, so the real chance may be orders of magnitude lower.", "collisions_per_site_and_s_at_10_Pa": [14000.0, 13000.0, 12000.0], "log10_chance_per_collision_if_the_way_in_is_free": {"rev-vdW-DF2": [0.0, 0.0, 0.0], "r²SCAN+rVV10": [0.0, 0.0, 0.0], "optB88-vdW": [0.0, 0.0, -0.1], "RPBE": [-6.5, -6.1, -5.8], "range": [6.5, 6.1, 5.8], "range_without_RPBE": [0.0, 0.0, 0.1]}}}, "in_rev-vdW-DF2": {"apart": {"N2H4*": "N to 1 Ir", "H*": "H to 1 Ir", "NH2NH*": "N to 2 Ir; N to 1 Ir"}, "along_the_path": {"before": {"eV_against_the_top_on_the_structures_mesh": -0.61, "parting_N4–H6_Å": 1.03, "bonded": "N to 1 Ir (×2)"}, "top": {"eV_against_the_top_on_the_structures_mesh": 0.0, "parting_N4–H6_Å": 1.45, "bonded": "N to 1 Ir (×2); H to 1 Ir"}, "after": {"eV_against_the_top_on_the_structures_mesh": -0.63, "parting_N4–H6_Å": 2.86, "bonded": "N to 1 Ir (×2); H to 1 Ir"}}, "at_the_top": {"bonds_to_the_slab_Å": {"N1–Ir(s)": [2.14], "N4–Ir(s)": [2.1], "H6–Ir(s)": [1.76]}, "own_bonds_Å": {"N1–H2": 1.03, "N1–H3": 1.03, "N1–N4": 1.45, "N4–H5": 1.03}, "bader_charge_e": 0.03, "bader_charges_e": {"N1": -0.66, "H2": 0.39, "H3": 0.39, "N4": -0.62, "H5": 0.35, "H6": 0.18}, "work_function_eV": {"the_layer_alone": 4.43, "with_it": 3.9}, "wavenumbers_cm-1": "1079i 169 219 324 392 497 618 671 885 915 1054 1153 1181 1274 1528 3260 3285 3352", "to_the_nearest_spectators_Å": ["H5–H(l) 3.62", "H3–H(l) 4.25"], "structure_Å": "N1 0.00 0.00 1.90; H2 0.78 0.57 2.25; H3 -0.84 0.14 2.48; N4 0.35 -1.41 1.85; H5 0.93 -1.67 2.66; H6 -0.93 -1.93 1.41; Ir(s) -0.35 0.52 -0.14; Ir(s) 1.01 -1.84 -0.10; Ir(s) -1.78 -1.90 -0.14; H(l) 4.02 -3.55 2.49; H(l) -3.38 3.55 2.48"}}, "notes": ["Some of the clean face's values are from a cell of another width."], "doubts": ["The barrier to getting through the layer from the gas has no estimate here, and may be what limits this step."], "run_times": ["a search for a fragment's layers with the learned potential PET-MAD (241 atoms): 2,875 s on 16 vCPUs (AMD EPYC).", "anneals by molecular dynamics, and relaxations with a learned potential, and not DFT (176 atoms): 143 s on one shared H100.", "relaxations with a learned potential, and not DFT (176 atoms): 1 s on one shared H100.", "rev-vdW-DF2 relaxation of a slab in our DFT code, 4 runs (176 atoms): 231 to 482 s each on 16 vCPUs (AMD EPYC).", "a run of our DFT code that needed more memory, 3 runs (176 to 182 atoms): 239 to 361 s each on 16 vCPUs (AMD EPYC, Intel Xeon).", "rev-vdW-DF2 single point on a slab in our DFT code, with a search for lower electronic states, 3 runs (176 to 182 atoms): 678 to 2,517 s each on 32 vCPUs (AMD EPYC, Intel Xeon).", "a search for a fragment's poses with the learned potential PET-MAD (156 atoms): 227 s on 16 vCPUs (AMD EPYC).", "a search for a step's saddles with the learned potential PET-MAD, 2 runs (156 to 182 atoms): 801 to 3,565 s each on 16 vCPUs (AMD EPYC).", "a search for a fragment's poses among spectators with the learned potential PET-MAD (182 atoms): 710 s on 16 vCPUs (AMD EPYC).", "rev-vdW-DF2 search for a saddle and its ends in our DFT code, with the learned potential PET-MAD choosing the steps (182 atoms): 1,967 s on 16 vCPUs (AMD EPYC).", "r²SCAN+rVV10 single point on a slab in our DFT code, with a search for lower electronic states, 2 runs (176 to 182 atoms): 630 to 3,405 s each on 16 vCPUs (AMD EPYC, Intel Xeon).", "optB88-vdW single point on a slab in our DFT code, with a search for lower electronic states, 2 runs (176 to 182 atoms): 309 to 334 s each on 16 vCPUs (AMD EPYC, Intel Xeon).", "RPBE single point on a slab in our DFT code, with a search for lower electronic states, 2 runs (176 to 182 atoms): 196 s each on 16 vCPUs (AMD EPYC).", "rev-vdW-DF2 single point on a slab in our DFT code, with a search for lower electronic states (176 atoms): 246 s on 16 vCPUs (AMD EPYC).", "rev-vdW-DF2 force constants of an adsorbate by finite differences in our DFT code (182 atoms): 2,002 s on 16 vCPUs (AMD EPYC)."]}